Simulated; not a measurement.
{"formula": "KMnF3", "space_group": "Pm-3m", "property": "the elastic constants, and the bulk, shear and Young's moduli", "method": {"name": "small strains, starting from the crystal as relaxed in rVV10", "program": "VASP 6.6.1", "run_in": "rVV10", "as_run": ["VASP strained the relaxed crystal, in rVV10."], "in_general": "The cell is strained slightly along each independent direction, its atoms are relaxed, and the elastic constants are read from the stresses, in the ground state's own method and magnetic order. The moduli are Hill's means for a dense polycrystal at 0 K. They say how a perfect crystal gives at first, and nothing of when it yields or breaks. Our DFT code, VASP or ABINIT gives the forces and stresses, and our own scripts fit the constants to them. Outside our DFT code they also relax the atoms, and they correct VASP's stress for its cutoff."}, "notes": ["VASP strained the relaxed crystal, in rVV10."], "structure": {"cell": {"a": 4.205}, "sites": [["K", "1a", 0, 0, 0], ["Mn", "1b", 0.5, 0.5, 0.5], ["F", "3c", 0, 0.5, 0.5]], "relaxed_in": "rVV10", "starting_structure": "a measured one from the Crystallography Open Database"}, "values": {"bulk_modulus_in_GPa": 69, "shear_modulus_in_GPa": 28, "Young's_modulus_in_GPa": 74}, "notes_on_the_results": {"notes": ["Elastic constants in GPa (atoms relaxed under strains of about 1%): C₁₁ = 120, C₁₂ = 43.7, C₄₄ = 22.9.", "A polycrystal, by Hill's mean: bulk modulus 69.1 GPa, shear modulus 28.1 GPa, Young's modulus 74.3 GPa, Poisson's ratio 0.32."]}, "run_times": {"this_calculation": ["The learned potential PET-OMat, finite-difference Hessian to precondition DFT's relaxation, 3 runs (10 atoms): 1 s each on 4 vCPUs (AMD EPYC), summing to 3 s.", "VASP, rVV10 relaxation in a fixed cell for the elastic constants, 3 runs (10 atoms, 5×5×5 k-mesh, spin-polarised, 1 step): 1.7 to 2.6 min each on 16 vCPUs, summing to 6.9 min.", "Together these used 1.8 vCPU-hours."]}}